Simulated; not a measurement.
{"formula": "Rb3TaTe2Se2", "space_group": "Fmm2", "property": "band gap", "method": {"name": "HSE06, without phonons or spin–orbit coupling, but for the values that name the coupling", "program": "dft", "known_error": "In our tests on 150 semiconductors to which it gave 1 to 4 eV, HSE06 missed the measured gap by 0.3 eV on average, and was up to about 1 eV too narrow in ionic ones."}, "notes": ["The change that spin–orbit coupling makes to the gap is from HSE06 made self-consistent with it.", "In our tests on 16 gaps under 4 eV, HSE06 with the coupling was 0.2 eV narrower than measured on average, and it can be 1 eV narrower in an ionic crystal.", "Coordinates of k are in the reciprocal axes of the conventional cell."], "structure": {"cell": {"a": 11.045, "b": 12.858, "c": 8.756}, "sites": [["Rb", "4a", 0, 0, 0], ["Rb", "8b", 0.25, 0.25, 0.0943], ["Ta", "4a", 0, 0, 0.5138], ["Te", "8c", 0, 0.1716, 0.3465], ["Se", "8d", 0.1745, 0, 0.6727]], "relaxed_in": "r²SCAN+rVV10", "starting_structure": "a calculated one from the Open Quantum Materials Database"}, "values": {"band_gap_eV": 2.4, "gap_type": "direct", "valence_top_at": "zone-boundary point k = (0, 0, 1)", "conduction_bottom_at": "zone-boundary point k = (0, 0, 1)", "least_direct_gap_eV": 2.4, "band_gap_with_spin_orbit_eV": 2.29, "least_direct_gap_with_spin_orbit_eV": 2.29}, "ground_state": {"method": "r²SCAN+rVV10", "program": "dft", "energy_above_hull_meV_per_atom": 29, "band_gap_eV": 1.94, "band_gap_with_spin_orbit_eV": 1.85, "magnetic_order": "none"}, "run_times": {"this_property": ["HSE06 single point, 2 runs (8 atoms): 15 s (16 k-points) and 17 s (32 k-points) on 16 vCPUs (AMD EPYC).", "HSE06+SOC single point (8 atoms, 16 k-points): 53 s on 16 vCPUs (AMD EPYC).", "Together these used 23 vCPU-minutes."]}}